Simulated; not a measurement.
{"formula": "ZnGaON", "space_group": "Pmc2_1", "property": "electric field gradients and quadrupole couplings", "method": {"name": "r²SCAN", "program": "dft", "known_error": "In our tests on 74 crystals, 83 quadrupole couplings of various elements lay typically 10% from the measured ones, and within 25% four times in five, though small ones can be far off."}, "notes": ["The gradients are for atoms at rest. Vzz is the tensor's principal value of largest size. A coupling is the size of eQVzz/h, for the isotope's tabulated quadrupole moment Q (Stone, IAEA, INDC(NDS)-0833, 2021).", "The remaining notes are on the crystal's structure and ground state.", "The gap of an oxide of Zn, Cd, In or tetravalent Sn in r²SCAN is often half the real one."], "caution": "Some of these results are doubtful; see the notes after them.", "structure": {"cell": {"a": 3.203, "b": 5.593, "c": 5.199}, "sites": [["Zn", "2a", 0, 0.1532, 0], ["Ga", "2b", 0.5, 0.329, 0.4868], ["O", "2b", 0.5, 0.3481, 0.8582], ["N", "2a", 0, 0.1821, 0.3791]], "relaxed_in": "r²SCAN", "starting_structure": "a calculated one from the Open Quantum Materials Database"}, "values": {"sites": {"Zn": {"Vzz_1e21_V_per_m2": 7.78, "asymmetry": 0.98, "isotope": "67Zn", "quadrupole_coupling_size_MHz": 23.0, "highest_NQR_line_MHz": 6.09}, "Ga": {"Vzz_1e21_V_per_m2": -10.7, "asymmetry": 0.41, "Vzz_axis": "along a", "isotope": "69Ga", "quadrupole_coupling_size_MHz": 44.2, "highest_NQR_line_MHz": 22.7}, "O": {"Vzz_1e21_V_per_m2": -3.26, "asymmetry": 0.68, "isotope": "17O", "quadrupole_coupling_size_MHz": 2.02, "highest_NQR_line_MHz": 0.563}, "N": {"Vzz_1e21_V_per_m2": 1.4, "asymmetry": 0.79, "isotope": "14N", "quadrupole_coupling_size_MHz": 0.692, "highest_NQR_line_MHz": 0.655}}}, "ground_state": {"method": "r²SCAN", "program": "dft", "energy_above_hull_meV_per_atom": 42, "magnetic_order": "none"}, "notes_on_the_results": {"notes": ["By Löwdin's projections, Ga's p orbital along the axis of Vzz holds 0.52 electrons, and the two across it 0.46 each on average. These counts move charge from anions to cations, so they compare only between sites with like neighbours, and to about 0.03 electron. In our tests an imbalance of under 0.2 electron followed the gradient poorly.", "Where the asymmetry is near 1, Vzz's sign and axis say little.", "The remaining notes are on the crystal's structure and ground state.", "The crystal lies 42 meV per atom above another structure of this formula, one from our own calculations in space group P3m1."]}, "run_times": {"this_property": ["r²SCAN single point with electric field gradients (8 atoms, 400 k-points): 15 s on 4 vCPUs (AMD EPYC).", "r²SCAN single point (8 atoms, 400 k-points): 16 s on 4 vCPUs (AMD EPYC).", "Together these used 2.1 vCPU-minutes."]}}